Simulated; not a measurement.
{"formula": "MgF2", "space_group": "P4_2/mnm", "property": "the optical frequencies, with the atoms that move in each", "method": {"name": "lattice dynamics at Γ, starting from the crystal as relaxed in r²SCANh", "program": "our DFT code", "run_in": "r²SCANh", "as_run": ["Our DFT code calculated the vibrations at Γ by perturbation theory in r²SCANh, for the relaxed crystal."], "in_general": "The harmonic frequencies at the zone centre of the primitive cell are calculated in the ground state's own method and magnetic order, for a metal or an insulator. They leave out the longitudinal shift, anharmonicity and the rest of the zone, so they can't show that a crystal is stable. Against 15 or more crystals' measurements, r²SCAN's and HSE06's highest frequency was typically 2 or 3% off, more if soft. Our DFT code gives the force constants, or VASP the forces on displaced atoms, from which our own scripts take them. The scripts impose the crystal's symmetry and the acoustic sum rule, and find the modes."}, "notes": ["Our DFT code calculated the vibrations at Γ by perturbation theory in r²SCANh, for the relaxed crystal."], "structure": {"cell": {"a": 4.609, "c": 3.038}, "sites": [["Mg", "2a", 0, 0, 0], ["F", "4f", 0.303, 0.303, 0]], "relaxed_in": "r²SCANh", "starting_structure": "a measured one from the Crystallography Open Database"}, "values": {"lowest_optical_vibration_at_Γ_in_cm⁻¹": 86, "highest_vibration_at_Γ_without_the_longitudinal_shift_in_cm⁻¹": 523}, "notes_on_the_results": {"notes": ["Optical vibrations at Γ in cm⁻¹, each with the element that has the largest share of its kinetic energy: 86 (100% F), 209 (55% Mg), 249 (×2, 71% F), 301 (×2, 100% F), 303 (100% F), 412 (61% Mg), 417 (100% F), 421 (×2, 98% Mg), 435 (55% F), 465 (×2, 65% F), 523 (100% F). In a polar crystal these are the transverse frequencies.", "Each element's frequency in cm⁻¹, if one of its atoms moved in every primitive cell, all in step, with the other atoms held, as a root mean square over sites and directions: Mg 352 and F 329. That leaves out the forces between an atom and its own copies, the nearest 3.0 Å away, so an atom that moved alone could be far faster. The root mean square of all the frequencies at Γ, with the three acoustic ones as zero, is 337 cm⁻¹."]}, "run_times": {"this_calculation": ["Our DFT code, r²SCANh DFPT Γ-point phonons with their ground state (6 atoms, 128 k-points): 54 s on 16 vCPUs (Intel Xeon)."]}}